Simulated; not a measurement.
{"formula": "NaPt2Se3", "space_group": "P6_3mc", "property": "electric field gradients and quadrupole couplings", "method": {"name": "r²SCAN", "program": "dft", "known_error": "In our tests on 74 crystals, 83 quadrupole couplings of various elements lay typically 10% from the measured ones, and within 25% four times in five, though small ones can be far off."}, "notes": ["The gradients are for atoms at rest. Vzz is the tensor's principal value of largest size. A coupling is the size of eQVzz/h, for the isotope's tabulated quadrupole moment Q (Stone, IAEA, INDC(NDS)-0833, 2021). A site's number counts its element's sites in the structure's order.", "Spin–orbit coupling is left out, which can move the gradients at and beside Pt. In our tests it moved some heavy elements' by next to nothing, and Bi's in Bi₂Se₃ by over half.", "The remaining notes are on the crystal's structure and ground state.", "The gap in r²SCAN is typically 20 to 30% too narrow, by our tests.", "With spin–orbit coupling a gap in r²SCAN is usually too narrow, so it needn't be nearer the real one than the gap without."], "caution": "Some of these results are doubtful; see the notes after them.", "structure": {"cell": {"a": 7.418, "c": 11.555}, "sites": [["Na", "2a", 0, 0, 0], ["Na", "2b", "1/3", "2/3", 0.1216], ["Pt", "2b", "1/3", "2/3", 0.8066], ["Pt", "6c", 0.1659, 0.8341, 0.314], ["Se", "6c", 0.16, 0.84, 0.7034], ["Se", "6c", 0.4988, 0.5012, 0.4194]], "relaxed_in": "r²SCAN", "starting_structure": "a calculated one from the Materials Project"}, "values": {"sites": {"Na1": {"Vzz_1e21_V_per_m2": -0.61, "asymmetry": 0.0, "Vzz_axis": "along c", "isotope": "23Na", "quadrupole_coupling_size_MHz": 1.54, "highest_NQR_line_MHz": 0.769}, "Na2": {"Vzz_1e21_V_per_m2": -0.49, "asymmetry": 0.0, "Vzz_axis": "along c", "isotope": "23Na", "quadrupole_coupling_size_MHz": 1.23, "highest_NQR_line_MHz": 0.613}, "Pt1": {"Vzz_1e21_V_per_m2": null}, "Pt2": {"Vzz_1e21_V_per_m2": null}, "Se1": {"Vzz_1e21_V_per_m2": -10.5, "asymmetry": 0.08}, "Se2": {"Vzz_1e21_V_per_m2": -12.1, "asymmetry": 0.69}}}, "ground_state": {"method": "r²SCAN", "program": "dft", "energy_above_hull_meV_per_atom": 0, "magnetic_order": "none"}, "notes_on_the_results": {"notes": ["In 10²¹ V/m², Vzz comes out as +8.93 (asymmetry 0.00) at Pt1 and +19.0 (asymmetry 0.36) at Pt2. That isn't given as a value, since it's what is left of large parts that cancel, on which our codes have disagreed.", "The remaining notes are on the crystal's structure and ground state.", "The ground state's band edges weren't searched for again with spin–orbit coupling, so its gap with that may be too wide."]}, "run_times": {"this_property": ["r²SCAN single point with electric field gradients (24 atoms, 100 k-points): 54 s on 4 vCPUs (AMD EPYC)."]}}